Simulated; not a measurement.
{"formula": "BeZnGe2As4", "space_group": "I-4", "property": "infrared spectrum", "method": {"name": "r²SCAN, from the harmonic vibrations at Γ and the Born charges", "program": "dft", "known_error": "In our tests of r²SCAN on 200 measured infrared and Raman lines of 41 crystals, half of the frequencies were within 1.6% and nine in ten within 7%, soft ones worst, but no intensity was compared with a measurement."}, "notes": ["By symmetry, the optical modes are 3A, seen in Raman spectra alone; and 6B + 6E, seen in both Raman and infrared spectra.", "Only a few kinds of bond are examined in naming a mode's motion, so it may also stretch others.", "The lines are at their harmonic, transverse frequencies. Stability away from Γ wasn't calculated. Intensities are areas, averaged over directions and for a mole of the formula as it's written. A relative one has the largest as 100, and is null where symmetry forbids the line. Brackets give the direction of the field that is absorbed. Only the main shares of the kinetic energy are given."], "structure": {"cell": {"a": 5.53, "c": 11.049}, "sites": [["Be", "2a", 0, 0, 0], ["Zn", "2c", 0, 0.5, 0.25], ["Ge", "2b", 0, 0, 0.5], ["Ge", "2d", 0, 0.5, 0.75], ["As", "8g", 0.2363, 0.2369, 0.12]], "relaxed_in": "r²SCAN", "starting_structure": "a calculated one from the Open Quantum Materials Database"}, "values": {"infrared_active_lines": 12, "strongest_line_cm-1": 474, "its_intensity_km_per_mol": 449, "total_intensity_km_per_mol": 1224, "highest_polar_longitudinal_frequency_cm-1": 512, "lines": [{"frequency_cm-1": 90, "symmetry": "E (⊥ c)", "relative_intensity": 0, "raman_active": true, "kinetic_energy": "As 52%, Ge 25%, Zn 22%"}, {"frequency_cm-1": 108, "symmetry": "B (∥ c)", "relative_intensity": 0, "raman_active": true, "kinetic_energy": "Zn 42%, As 35%, Ge 24%"}, {"frequency_cm-1": 125, "symmetry": "E (⊥ c)", "relative_intensity": 3, "raman_active": true, "kinetic_energy": "As 56%, Ge 27%"}, {"frequency_cm-1": 140, "symmetry": "B (∥ c)", "relative_intensity": 3, "raman_active": true, "kinetic_energy": "As 58%, Ge 36%"}, {"frequency_cm-1": 190, "symmetry": "A", "relative_intensity": null, "raman_active": true, "kinetic_energy": "As 100%"}, {"frequency_cm-1": 202, "symmetry": "A", "relative_intensity": null, "raman_active": true, "kinetic_energy": "As 100%"}, {"frequency_cm-1": 221, "symmetry": "E (⊥ c)", "relative_intensity": 13, "raman_active": true, "kinetic_energy": "Zn 46%, As 38%", "motion": "stretches Zn–As"}, {"frequency_cm-1": 222, "symmetry": "A", "relative_intensity": null, "raman_active": true, "kinetic_energy": "As 100%"}, {"frequency_cm-1": 246, "symmetry": "B (∥ c)", "relative_intensity": 14, "raman_active": true, "kinetic_energy": "Zn 37%, As 35%, Ge 27%", "motion": "stretches Zn–As"}, {"frequency_cm-1": 258, "symmetry": "B (∥ c)", "relative_intensity": 21, "raman_active": true, "kinetic_energy": "As 56%, Ge 36%"}, {"frequency_cm-1": 258, "symmetry": "E (⊥ c)", "relative_intensity": 5, "raman_active": true, "kinetic_energy": "Ge 52%, As 45%"}, {"frequency_cm-1": 273, "symmetry": "E (⊥ c)", "relative_intensity": 66, "raman_active": true, "kinetic_energy": "Ge 53%, As 43%"}, {"frequency_cm-1": 276, "symmetry": "B (∥ c)", "relative_intensity": 10, "raman_active": true, "kinetic_energy": "As 51%, Ge 48%"}, {"frequency_cm-1": 474, "symmetry": "E (⊥ c)", "relative_intensity": 100, "raman_active": true, "kinetic_energy": "Be 93%", "motion": "stretches Be–As"}, {"frequency_cm-1": 508, "symmetry": "B (∥ c)", "relative_intensity": 37, "raman_active": true, "kinetic_energy": "Be 92%", "motion": "stretches Be–As"}]}, "ground_state": {"method": "r²SCAN", "program": "dft", "energy_above_hull_meV_per_atom": 9, "magnetic_order": "none"}, "notes_on_the_results": {"notes": ["The Born charges, as means over directions and each element's atoms, are 1.12 for Be, 1.60 for Zn, 1.82 for Ge and −1.59 for As. A line's dipole needn't follow from the mean Born charges, since their principal values run from −2.00 to −1.31 for As.", "The remaining notes are on the crystal's structure and ground state.", "At its size, the gap in r²SCAN is typically 20 to 40% too narrow, by our tests, and can be under half the real one."]}, "run_times": {"this_property": ["r²SCAN DFPT Γ-point phonons, permittivity and Born charges with their ground state (8 atoms, 128 k-points, 432-point k-mesh for the density and further k-points of its own for the field's response): 2.1 min on 16 vCPUs (AMD EPYC)."]}}